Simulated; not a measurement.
{"formula": "Ba2MoF8", "space_group": "C2/m", "property": "Bader charges", "method": {"name": "r²SCAN+U (U = 2.7 eV on Mo), with Bader's analysis of the density", "program": "our DFT code", "known_error": "In our tests on over 100 crystals, our DFT code's and VASP's mean charges of an element differed by 0.01 e in the median, and by about 0.3 e at most, in perchlorates, where our DFT code's match a calculation with all the electrons."}, "notes": ["Sites are numbered by element in the order of the structure's list, and are given only where an element's atoms differ by 0.05 e or more.", "A Bader charge is not an oxidation state: in a salt it's usually smaller, and in an alloy it also counts how the atoms share the space.", "Our own script averages the atoms' charges, and gives any maximum of the density on a bond between two like atoms of a non-metal or metalloid to those atoms.", "The remaining notes are on the crystal's structure and ground state.", "The gap in r²SCAN+U may be too narrow, but a U on Mo or W can also open a gap in a crystal that is really a metal.", "r²SCAN+U can choose the wrong magnetic order, or give one to a crystal that really has none."], "caution": "The crystal's structure or ground state is in some doubt; see the notes after the results.", "structure": {"cell": {"a": 10.755, "b": 7.99, "c": 4.962, "beta": 109.28}, "sites": [["Ba", "4i", 0.3367, 0, 0.6404], ["Mo", "2a", 0, 0, 0], ["F", "4i", 0.1107, 0, 0.7652], ["F", "4i", 0.4107, 0, 0.1924], ["F", "8j", 0.1224, 0.168, 0.2492]], "relaxed_in": "r²SCAN+U (U = 2.7 eV on Mo)", "starting_structure": "a calculated one from the Alexandria database"}, "values": {"mean_charges_e": {"Ba": 1.75, "Mo": 2.64, "F": -0.77}, "charges_of_unlike_sites_e": {"F1": -0.71, "F2": -0.85, "F3": -0.76}, "mean_basin_volumes_Å3": {"Ba": 24.5, "Mo": 10.7, "F": 16.7}}, "ground_state": {"method": "r²SCAN+U", "program": "our DFT code", "energy_above_hull_meV_per_atom": 34, "magnetic_order": "ferromagnetic", "kind_of_order_is_decided_in_this_method": false}, "notes_on_the_results": {"notes": ["The basins leave out 4% of the cell, where the density is under 0.001 electrons per bohr³.", "The remaining notes are on the crystal's structure and ground state.", "The magnetic order is undecided, since the lowest states are too close to rank with confidence.", "The gap depends on the order: in r²SCAN+U and on the same k-points, another state, with opposed spins and no net moment, has a gap that is 0.09 eV wider."]}, "run_times": {"this_property": ["Our DFT code, r²SCAN+U single point with Bader charges (11 atoms, 200 k-points, spin-polarised): 20 s on 16 vCPUs (AMD EPYC)."]}}